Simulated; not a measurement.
{"material": "amorphous As₂₁Ge₁₈Se₆₁", "family": "selector and phase-change alloys", "design": {"base": "Se", "second": "As", "second_percent": 21, "third": "Ge", "third_percent": 18, "fourth": null, "fourth_percent": 0}, "nominal_atomic_percent": {"As": 21.0, "Ge": 18.0, "Se": 61.0}, "method": "One cell of this glass, which learned potentials quenched from the melt and DFT then relaxed. One cell's values scatter about the glass's. The melts were cooled under a load, which was chosen to bring six trial glasses near their measured densities. So fast a quench leaves more disorder than a real glass has, and the composition may really crystallise or unmix. VASP then calculated the cells in r²SCAN+rVV10 at one k-point, without spin. A cell counts as relaxed if no force is over 0.15 eV/Å. A learned potential proposes how the ions follow a strain or a field, and directions in which it slides are pinned. That can leave one cell's modulus a fifth too high. The moduli are Voigt's averages, an upper bound. Neighbours are counted within 0.4 Å of the sum of their covalent radii but not across four-membered rings, and their means are over the atoms. The mean bond length averages each kind of bond's median. The formation energy is from the elements' crystals and molecules, whose runs had their own cutoff and k-meshes, with no correction. The electrons' responses are plain r²SCAN's. The spectrum is of independent electrons on a finer mesh, with the empty bands raised by HSE06's shift. Tauc's line is fitted where α is 100,000 to 400,000 per cm. The index is at 1550 nm, from that spectrum alone. The index leaves out the defects' absorption, below the Tauc gap or under 0.25 eV in r²SCAN. A nearly gapless cell's index can be a fifth from the others'.", "check_against_measurements": {"summary": "Against measurements on chalcogenide films and glasses, this method's mean error, and its root-mean-square error in a change, were: density 3% low and 4% (32 cases, and 1 with no value); Young's modulus 14% low and 20% (32 cases); index 7% high and 11% (18 cases); dielectric constant κ 4% high and 24% (8 cases, and 2 with no value); Tauc gap 22% low and 29% (27 cases). Over amorphous materials of all sorts, they were 1% high and 2% for 50 bond lengths, and 1% high and 13% for 53 coordination numbers. Between like materials the Tauc gap did no better than predicting no change. There were too few cases to judge dielectric constant κ. No formation energy or thermal conductivity was compared.", "properties": {"density": {"bar": "met", "least_change_taken_as_resolved": "10%"}, "Young's modulus": {"bar": "missed, with an error in a change of 20%, against a bar of 13% and 44% for predicting no change", "least_change_taken_as_resolved": "22%"}, "refractive index": {"bar": "missed, with an error in a change of 11%, against a bar of 3.5% and 22% for predicting no change", "least_change_taken_as_resolved": "13%"}, "mean bond length": {"bar": "missed, with an error in a change of 2.7% among films, against a bar of 2% and 22% for predicting no change", "least_change_taken_as_resolved": "4%"}, "mean coordination number": {"bar": "missed, with an error in a change of 13% (15% among films), against a bar of 10% and 69% for predicting no change", "least_change_taken_as_resolved": "17%"}}, "failed": {"Tauc gap, between like materials": "an error in a change of 29%, against a bar of 9% and 24% for predicting no change"}}, "atoms_in_the_cell": {"As": 20, "Ge": 18, "Se": 60}, "density_g_per_cm3": 4.305, "youngs_modulus_gpa": 16.289, "mean_coordination": 2.551, "mean_bond_length_angstrom": 2.399, "formation_energy_ev_per_atom": -0.144, "static_dielectric_constant": 9.492, "refractive_index": 2.588, "tauc_gap_ev": 1.858, "bulk_modulus_gpa": 13.91, "shear_modulus_gpa": 6.242, "electronic_dielectric_constant": 6.432, "hse06_gap_between_levels_at_gamma_ev": 2.05, "failures": [], "structure_from_the_learned_potential": {"cubic_cell_side_angstrom": 14.219, "positions_angstrom": {"As": [[8.316, 1.088, 12.576], [1.496, 13.93, 5.156], [13.566, 11.177, 5.365], [3.076, 2.083, 12.244], [1.66, 6.854, 7.708], [4.128, 1.771, 4.743], [11.084, 3.226, 13.551], [2.506, 6.082, 0.057], [6.646, 12.404, 11.737], [8.743, 13.244, 1.293], [4.202, 5.502, 5.973], [13.706, 11.992, 7.789], [8.119, 2.346, 10.464], [4.599, 0.937, 10.676], [8.211, 1.745, 7.239], [6.351, 9.329, 10.947], [3.713, 7.467, 9.107], [7.622, 5.08, 6.128], [14.165, 5.062, 4.697], [7.452, 1.686, 3.969]], "Ge": [[8.36, 4.973, 13.293], [14.219, 2.61, 0.512], [0.796, 10.256, 13.61], [6.597, 8.706, 7.22], [9.922, 11.111, 3.235], [3.925, 8.934, 1.731], [6.295, 6.598, 0.533], [3.715, 13.01, 13.879], [0.789, 8.619, 3.737], [12.128, 9.126, 12.32], [9.485, 10.821, 6.793], [1.301, 0.386, 12.16], [10.795, 3.904, 6.271], [12.352, 4.516, 3.115], [1.193, 7.207, 11.143], [1.492, 0.233, 8.61], [11.39, 9.544, 8.776], [11.768, 8.252, 1.731]], "Se": [[6.229, 8.469, 1.937], [5.807, 3.0, 10.668], [10.255, 11.633, 8.885], [0.182, 0.243, 0.022], [4.242, 9.001, 7.334], [3.399, 8.661, 13.713], [1.583, 10.304, 5.165], [12.336, 5.982, 1.245], [2.359, 12.327, 1.543], [4.046, 11.133, 2.643], [14.098, 0.671, 10.313], [7.674, 11.665, 2.779], [14.189, 6.318, 9.34], [10.247, 4.852, 11.936], [10.573, 1.588, 6.729], [7.628, 8.118, 9.243], [10.38, 8.628, 6.847], [13.699, 9.715, 1.943], [2.355, 4.59, 7.235], [7.262, 7.344, 5.384], [10.967, 12.258, 1.461], [8.407, 5.822, 1.293], [2.551, 5.441, 11.926], [13.105, 4.305, 6.696], [12.556, 2.313, 2.206], [7.159, 10.874, 6.403], [6.768, 6.503, 12.395], [5.449, 0.848, 2.924], [0.27, 1.022, 6.771], [10.52, 8.783, 14.012], [7.714, 2.817, 14.095], [13.714, 9.706, 8.508], [10.177, 8.727, 3.424], [5.785, 4.745, 7.628], [1.988, 1.522, 3.651], [2.424, 12.503, 11.946], [3.54, 1.406, 8.559], [4.544, 4.049, 4.09], [14.034, 7.754, 13.027], [13.322, 3.623, 12.779], [4.558, 5.006, 0.78], [4.25, 1.111, 14.048], [9.322, 0.887, 2.72], [5.676, 11.719, 13.859], [13.044, 11.229, 12.194], [10.523, 12.26, 5.236], [8.182, 10.548, 11.944], [10.178, 4.571, 4.076], [13.411, 7.339, 4.944], [10.938, 8.083, 10.571], [13.781, 13.161, 3.988], [7.241, 0.124, 5.802], [2.497, 9.058, 10.446], [2.653, 7.334, 3.071], [5.433, 11.32, 9.937], [8.023, 0.322, 9.168], [9.407, 5.158, 7.762], [1.806, 3.798, 1.319], [1.841, 12.136, 8.255], [10.732, 1.08, 12.497]]}}, "structure_relaxed_by_dft": {"cubic_cell_side_angstrom": 14.277, "positions_angstrom": {"As": [[8.349, 1.105, 12.616], [1.592, 13.911, 5.12], [13.565, 11.252, 5.404], [3.112, 2.08, 12.356], [1.642, 6.868, 7.695], [4.203, 1.782, 4.657], [11.102, 3.258, 13.681], [2.492, 5.992, 0.06], [6.62, 12.469, 11.806], [8.793, 13.37, 1.263], [4.29, 5.477, 6.114], [13.743, 12.078, 7.81], [8.158, 2.406, 10.529], [4.677, 0.944, 10.797], [8.316, 1.778, 7.308], [6.365, 9.367, 11.03], [3.652, 7.556, 9.091], [7.738, 5.146, 6.136], [14.254, 5.147, 4.687], [7.615, 1.766, 4.016]], "Ge": [[8.358, 5.009, 13.402], [0.01, 2.612, 0.501], [0.724, 10.167, 13.682], [6.601, 8.804, 7.3], [9.911, 11.132, 3.165], [3.849, 8.937, 1.772], [6.28, 6.632, 0.586], [3.653, 12.967, 13.898], [0.711, 8.674, 3.759], [12.128, 9.132, 12.363], [9.529, 10.869, 6.762], [1.328, 0.413, 12.173], [10.919, 3.918, 6.293], [12.446, 4.531, 3.129], [1.177, 7.242, 11.201], [1.613, 0.244, 8.609], [11.42, 9.62, 8.81], [11.772, 8.285, 1.727]], "Se": [[6.155, 8.451, 2.044], [5.843, 3.038, 10.798], [10.313, 11.73, 8.844], [0.126, 0.256, 14.217], [4.238, 9.138, 7.377], [3.348, 8.659, 13.807], [1.517, 10.351, 5.193], [12.398, 6.018, 1.266], [2.277, 12.289, 1.49], [3.973, 11.15, 2.644], [14.267, 0.807, 10.266], [7.684, 11.728, 2.65], [14.232, 6.408, 9.346], [10.265, 4.883, 12.056], [10.697, 1.604, 6.777], [7.583, 8.109, 9.305], [10.404, 8.674, 6.897], [13.695, 9.776, 1.933], [2.513, 4.609, 7.494], [7.261, 7.403, 5.474], [10.987, 12.294, 1.405], [8.362, 5.794, 1.382], [2.466, 5.411, 11.947], [13.252, 4.243, 6.646], [12.662, 2.323, 2.223], [7.19, 10.938, 6.405], [6.816, 6.613, 12.51], [5.661, 1.038, 2.846], [0.532, 1.124, 6.712], [10.518, 8.767, 14.053], [7.737, 2.824, 14.151], [13.755, 9.795, 8.566], [10.138, 8.749, 3.379], [5.942, 4.622, 7.641], [2.15, 1.324, 3.487], [2.399, 12.568, 11.915], [3.714, 1.308, 8.604], [4.444, 4.133, 4.135], [14.027, 7.733, 13.074], [13.342, 3.677, 12.882], [4.584, 4.976, 0.733], [4.25, 0.997, 14.131], [9.439, 0.882, 2.765], [5.618, 11.678, 13.9], [13.056, 11.232, 12.271], [10.508, 12.305, 5.162], [8.195, 10.635, 11.989], [10.279, 4.576, 4.106], [13.36, 7.38, 4.924], [10.956, 8.119, 10.584], [13.844, 13.24, 4.038], [7.298, 0.207, 5.84], [2.491, 9.105, 10.55], [2.558, 7.35, 3.123], [5.456, 11.362, 9.979], [8.039, 0.383, 9.238], [9.538, 5.208, 7.764], [1.865, 3.722, 1.316], [1.833, 12.179, 8.281], [10.766, 1.081, 12.671]]}}, "run_times": ["melt and quench on a learned NEP in LAMMPS, and an anneal on PET-MAD-S 1.6, 6 runs (98 to 102 atoms): 842 to 972 s each on 4 vCPUs (AMD EPYC).", "r²SCAN+rVV10 relaxation in VASP, 6 runs (98 to 102 atoms): 430 to 1,217 s each on 16 vCPUs (AMD EPYC, Intel Xeon).", "r²SCAN response to a field in VASP, 3 runs (98 to 102 atoms): 1,191 to 1,860 s each on 16 vCPUs (AMD EPYC, Intel Xeon).", "r²SCAN+rVV10 force constants in VASP, 3 runs (98 to 102 atoms): 488 to 671 s each on 16 vCPUs (AMD EPYC, Intel Xeon).", "r²SCAN+rVV10 elastic constants in VASP, 6 runs (98 to 102 atoms): 798 to 1,008 s each on 16 vCPUs (AMD EPYC, Intel Xeon).", "HSE06 levels in VASP, 4 runs (98 to 102 atoms): 183 to 239 s each on 16 vCPUs (AMD EPYC, Intel Xeon).", "r²SCAN optical spectrum in VASP, 4 runs (98 to 102 atoms): 387 to 822 s each on 16 vCPUs (AMD EPYC, Intel Xeon).", "r²SCAN response to a field in VASP, with no result: 7,612 s on 16 vCPUs (AMD EPYC)."]}